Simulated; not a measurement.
{"formula": "Sr8In2Ga", "space_group": "C2/m", "property": "electric field gradients and quadrupole couplings", "method": {"name": "r²SCAN", "program": "dft", "known_error": "In our tests on 74 crystals, none a known magnet or with a U, 83 quadrupole couplings lay typically 10% from the measured ones, but small ones can be far off, and in four salts with nearly degenerate d orbitals Fe's Mössbauer splittings were mostly 1.6 to 3 times too large."}, "notes": ["The gradients are for atoms at rest. Vzz is the tensor's principal value of largest size. A coupling is the size of eQVzz/h, for the isotope's tabulated quadrupole moment Q (Stone, IAEA, INDC(NDS)-0833, 2021). A site's number counts its element's sites in the structure's order.", "Spin–orbit coupling is left out, which can move the gradients at and beside In. In our tests it moved some heavy elements' by next to nothing, and Bi's in Bi₂Se₃ by over half.", "The gradients are those of the magnetic state, whose order, uneven filling of the orbitals or slight distortion can give a site a gradient or an asymmetry that the structure's symmetry forbids. Where it makes a site's atoms differ, the largest is given. An NQR line leaves out the hyperfine field of that order, which would split it."], "caution": "Some of these results are doubtful; see the notes after them.", "values": {"sites": {"Sr1": {"Vzz_1e21_V_per_m2": 4.58, "asymmetry": 0.73, "isotope": "87Sr", "quadrupole_coupling_size_MHz": 33.8, "highest_NQR_line_MHz": 5.38}, "Sr2": {"Vzz_1e21_V_per_m2": -2.06, "asymmetry": 0.3, "isotope": "87Sr", "quadrupole_coupling_size_MHz": 15.2, "highest_NQR_line_MHz": 2.52}, "Sr3": {"Vzz_1e21_V_per_m2": 2.01, "asymmetry": 0.68, "isotope": "87Sr", "quadrupole_coupling_size_MHz": 14.8, "highest_NQR_line_MHz": 2.38}, "Sr4": {"Vzz_1e21_V_per_m2": 3.87, "asymmetry": 0.35, "isotope": "87Sr", "quadrupole_coupling_size_MHz": 28.6, "highest_NQR_line_MHz": 4.71}, "In": {"Vzz_1e21_V_per_m2": -7.93, "asymmetry": 0.71, "isotope": "115In", "quadrupole_coupling_size_MHz": 148, "highest_NQR_line_MHz": 23.6}, "Ga": {"Vzz_1e21_V_per_m2": 2.79, "asymmetry": 0.04, "Vzz_axis": "at 36° to its shortest bond (to Sr)", "isotope": "69Ga", "quadrupole_coupling_size_MHz": 11.5, "highest_NQR_line_MHz": 5.77}}}, "structure": {"cell": {"a": 20.335, "b": 5.795, "c": 7.976, "beta": 109.42}, "sites": [["Sr", "4i", 0.096, 0, 0.4343], ["Sr", "4i", 0.1618, 0, 0.9564], ["Sr", "4i", 0.2938, 0, 0.6968], ["Sr", "4i", 0.4734, 0, 0.2065], ["In", "4i", 0.3198, 0, 0.3004], ["Ga", "2a", 0, 0, 0]], "relaxed_in": "r²SCAN", "starting_structure": "a calculated one from the Alexandria database"}, "ground_state": {"method": "r²SCAN", "program": "dft", "energy_above_hull_meV_per_atom": 4, "magnetic_order": "ferromagnetic", "kind_of_order_is_decided_in_this_method": false}, "notes_on_the_results": {"notes": ["By Löwdin's projections, Ga's p orbital along the axis of Vzz holds 0.84 electrons, and the two across it 0.90 each on average. These counts move charge from anions to cations, so they compare only between sites with like neighbours, and to about 0.03 electron. In our tests an imbalance of under 0.2 electron followed the gradient poorly.", "At Sr1, Sr2, Sr3, Sr4 and In, a coarser mesh of k-points may change the gradient by up to a quarter, or by 0.04 × 10²¹ V/m² where it is small.", "The remaining notes are on the crystal's structure and ground state.", "The magnetic order is undecided, since the lowest states are too close to rank with confidence. DFT often gives a metal weak moments that the real one lacks, so this one's may not be real."]}, "run_times": {"this_property": ["r²SCAN single point with electric field gradients, 2 runs (11 atoms, spin-polarised): 71 s (200 k-points) and 2.5 min (450 k-points) on 16 vCPUs (AMD EPYC).", "r²SCAN single point (11 atoms, 200 k-points, spin-polarised): 85 s on 16 vCPUs (AMD EPYC).", "Together these used 81 vCPU-minutes."]}}